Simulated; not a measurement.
{"formula": "ZnO2", "space_group": "Pa-3", "property": "Seebeck coefficient against doping and temperature", "of": {"carriers": "electrons"}, "method": {"name": "Boltzmann equation at a constant relaxation time, on HSE06's bands with spin–orbit coupling, as our own script fitted them to its levels and r²SCAN's", "program": "The DFT code and BoltzTraP2 26.3.1", "known_error": "In our only tests with gaps over 1 eV in r²SCAN, on three oxides and TiCoSb, whose gaps reach 2.2 eV, it fell short of all 14 measured coefficients, typically by a third."}, "notes": ["BoltzTraP2 interpolated the bands from 166 k-points that symmetry leaves distinct, and misses further points near the edges by about 2 meV.", "Each mass is that of one parabolic band with as many electrons and the same conductivity or Seebeck coefficient.", "While one sign of carrier conducts, the coefficient depends on how the relaxation time changes with energy, and not on its length. The second set of values has scattering in proportion to the density of states, which in doped crystals missed measurements by more, nearly always falling short, and sometimes had the wrong sign.", "Doping only moves the Fermi level in the static crystal's bands, which is crude at 10²¹ per cm³. Phonon drag and polarons are left out, and whether the crystal can be so doped or so heated isn't calculated.", "The remaining notes are on the crystal's structure and ground state.", "The gap in r²SCAN is typically 20 to 30% too narrow, by our tests."], "caution": "Some of these results are doubtful; see the notes after them.", "values": {"net_doping_per_cm3": [1e+18, 1e+19, 1e+20, 1e+21], "seebeck_coefficient_microvolt_per_K": {"300 K": [-767, -569, -371, -173], "600 K": [-813, -615, -416, -216], "900 K": [-837, -639, -440, -240]}, "seebeck_coefficient_with_scattering_by_density_of_states_microvolt_per_K": {"300 K": [-768, -570, -375, -196], "600 K": [-839, -641, -442, -243], "900 K": [-861, -663, -464, -263]}, "conductivity_over_relaxation_time_1e18_per_ohm_m_s": {"300 K": [0.016, 0.16, 1.6, 15], "600 K": [0.015, 0.15, 1.5, 15], "900 K": [0.015, 0.15, 1.5, 15]}, "fermi_level_above_the_conduction_band_bottom_eV": {"300 K": [-0.17, -0.11, -0.05, 0.02], "600 K": [-0.39, -0.27, -0.15, -0.02], "900 K": [-0.61, -0.43, -0.25, -0.06]}, "conductivity_mass_in_electron_masses": {"300 K": [1.8, 1.8, 1.8, 1.8], "600 K": [1.9, 1.9, 1.9, 1.9], "900 K": [1.9, 1.9, 1.9, 1.9]}, "seebeck_mass_in_electron_masses": {"300 K": [8.3, 8.3, 8.3, 7.6], "600 K": [6.0, 6.0, 5.9, 5.5], "900 K": [4.8, 4.8, 4.8, 4.5]}, "highest_power_factor_over_relaxation_time_1e10_W_per_m_K2_s": {"300 K": 46, "600 K": 69, "900 K": 84}, "doping_at_that_power_factor_per_cm3": {"300 K": 1e+21, "600 K": 1e+21, "900 K": 1e+21}, "seebeck_coefficient_at_that_power_factor_microvolt_per_K": {"300 K": -176, "600 K": -216, "900 K": -240}, "gap_of_these_bands_eV": 4.46}, "structure": {"cell": {"a": 4.873}, "sites": [["Zn", "4a", 0, 0, 0], ["O", "8c", 0.4122, 0.4122, 0.4122]], "relaxed_in": "r²SCAN", "starting_structure": "a calculated one from the Materials Project"}, "ground_state": {"method": "r²SCAN", "program": "dft", "energy_above_hull_meV_per_atom": 213, "magnetic_order": "none"}, "notes_on_the_results": {"notes": ["The bands are r²SCAN's, corrected by a fit to HSE06's own levels at 47 k-points. Near the edges the fit misses a point that is left out of it by about 1 meV, on average.", "The bands have a gap of 4.46 eV, against a gap of 2.88 eV in r²SCAN with spin–orbit coupling.", "Within 0.3 eV of their bottom, the conduction bands have minima at a point near k = (0.19, 0.18, 0.18) (8 valleys). Here k is in the reciprocal axes of the conventional cell. Valleys with a barrier of under 15 meV between them count as one.", "The highest power factor is sought among the dopings of 10¹⁷ to 10²¹ per cm³ that give the coefficient the carriers' own sign, and leave the Fermi level within 0.5 eV of the gap. At 600 and 900 K it is still rising at one of those limits.", "The remaining notes are on the crystal's structure and ground state.", "Learned potentials relaxed some other structures of this formula and put them higher, and DFT didn't calculate them, so one may still be lower."]}, "run_times": {"this_property": ["r²SCAN+SOC single point with band energies, 3 runs (12 atoms, 5×5×5 k-mesh): from 13 s (bands at 35 k-points) to 31 s (bands at 119 k-points) on 16 vCPUs (Intel Xeon), summing to 58 s.", "r²SCAN+SOC single point with band energies, 2 runs (12 atoms, 5×5×5 k-mesh): 16 s (bands at 6 k-points) and 20 s (bands at 12 k-points) on 4 vCPUs (Intel Xeon).", "Gaussian-process model of a hybrid's correction to the bands, 3 runs: 1 to 3 s each on 4 vCPUs (AMD EPYC), summing to 6 s.", "HSE06+SOC single point with band energies, 2 runs (12 atoms, 32 k-points, light settings): 4.7 min (bands at 18 k-points) and 11 min (bands at 23 k-points) on 16 vCPUs (Intel Xeon).", "BoltzTraP2, band interpolation and Boltzmann transport (12 atoms, 9 bands, 166 irreducible k-points): 9 s on 4 vCPUs (AMD EPYC).", "BoltzTraP2, band interpolation and search for valleys (12 atoms, 9 bands, 166 irreducible k-points): 5 s on 4 vCPUs (AMD EPYC).", "Together these used 4.4 vCPU-hours."]}}